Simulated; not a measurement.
{"formula": "Hf4V2In5", "space_group": "P2/m", "property": "magnetic ground state among collinear orders", "method": {"name": "r²SCAN", "program": "dft", "known_error": "On metals of V to Ni other than oxides and halides in our tests, it told rightly whether a magnet has a net moment or is an antiferromagnet in 82 of 96, made strong magnets' net moments 14% too large on average, and gave moments to 13 of 22 that have no magnetic order. Its competing phases and elements may have used any of our builds. Put on one zero, their energies agreed within 0.13 meV per atom in nine of ten, but about one magnetic run in fifty ended in another state."}, "notes": ["The moments are spins alone, and a site's is that within a sphere whose radius is about 0.4 of its atom's shortest bond.", "The values with spin–orbit coupling rest on a further run, with no atom moved and the spins started along c. All the others leave it out.", "Plain r²SCAN's moments in the antiferromagnetic metals that we tested were about right where the measured ones are large, but 1 to 2 μB too high where those are about 2 μB or less. Plain r²SCAN also gives moments, small or large, to many metals that have no magnetic order."], "caution": "Some of these results are doubtful; see the notes after them.", "values": {"magnetic_order": "antiferromagnetic", "kind_of_order_is_decided_in_this_method": true, "net_moment_μB_per_formula_unit": 0.0, "site_moments_μB": {"V": [1.71, -1.71]}, "with_spin_orbit": {"sizes_of_spin_moments_μB": {"V": 1.71}}, "without_it_on_the_same_k_points": {"sizes_of_spin_moments_μB": {"V": 1.71}}, "list_of_orders": [{"order": "the ground state's order (spins opposed in all of the V–V pairs at 2.51 Å, all at 3.25 Å, all at 7.17 Å and none at 7.25 Å)", "energy_meV_per_magnetic_atom": -172}, {"order": "spins opposed in all of the V–V pairs at 2.51 Å, all at 3.25 Å, none at 7.17 Å and none at 7.25 Å", "energy_meV_per_magnetic_atom": -166}, {"order": "spins opposed in all of the V–V pairs at 2.51 Å, all at 3.25 Å, all at 7.17 Å and all at 7.25 Å", "energy_meV_per_magnetic_atom": -162}, {"order": "spins opposed in all of the V–V pairs at 2.51 Å, none at 3.25 Å, all at 7.17 Å and all at 7.25 Å", "energy_meV_per_magnetic_atom": -90}, {"order": "parallel spins (1.0 μB on V)", "energy_meV_per_magnetic_atom": 0}]}, "structure": {"cell": {"a": 7.681, "b": 3.247, "c": 9.379, "beta": 95.3}, "sites": [["Hf", "2m", 0.269, 0, 0.5652], ["Hf", "2m", 0.3149, 0, 0.1418], ["V", "2n", 0.4318, 0.5, 0.3732], ["In", "1b", 0, 0.5, 0], ["In", "2n", 0.0495, 0.5, 0.3253], ["In", "2n", 0.3435, 0.5, 0.8591]], "relaxed_in": "r²SCAN", "starting_structure": "a calculated one from the Alexandria database"}, "ground_state": {"method": "r²SCAN", "program": "dft", "energy_above_hull_meV_per_atom": 42}, "notes_on_the_results": {"notes": ["By their coarse meshes of k-points, the list's energies can be several meV off.", "Spins are opposed in all of the V–V pairs at 2.51 Å and in all at 3.25 Å. The spins form (1 1 −2) layers 0.9 to 1.6 Å apart, two up and two down.", "This is the lowest state found from 26 collinear starts. The list's distances and energies, per V, are from rougher runs with fewer k-points, on one structure close to the final one. With the two compared states relaxed and with the full k-points, this state lies 94 meV per V below parallel spins. The list leaves out further states, from −23 up."]}}